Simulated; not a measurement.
{"formula": "Ba4BiSbO", "space_group": "Cmcm", "property": "refractive index and optical absorption", "method": {"name": "r²SCAN+rVV10 by independent particles, moved to HSE06's gap, without excitons, local fields, phonons or spin–orbit coupling", "program": "dft", "known_error": "In our tests on 54 crystals with direct gaps over 1.2 eV, it missed the refractive index measured below the gap by 3% on average, while Abbe numbers were about a quarter too high, and absorption near the edge was often only half the measured."}, "notes": ["If p, d or f levels of Bi and Sb form a band edge, spin–orbit coupling mixes them, which can shrink the spread between polarisations.", "The onsets share the error of HSE06's gap. In our tests on 56 compounds of Tl, Pb or Bi, HSE06 without spin–orbit coupling missed the measured gap by 0.5 eV on average, and was usually too wide.", "Coordinates of k are in the reciprocal axes of the conventional cell.", "The remaining notes are on the crystal's structure and ground state.", "The ground state's two gaps alone don't show whether spin–orbit coupling has inverted the bands.", "Without spin–orbit coupling, the gap in r²SCAN+rVV10 of a compound of Pb, Bi or Po can be far wider than the real one, as it is in PbTe and Bi₂Te₃.", "With spin–orbit coupling a gap in r²SCAN+rVV10 is usually too narrow, unless the bands are inverted, so it needn't be nearer the real one than the gap without."], "caution": "Some of these results are doubtful; see the notes after them.", "values": {"refractive_index_at_long_wavelengths": 2.91, "electronic_permittivity": 8.45, "refractive_index_at_589_nm": 3.6, "refractive_index_at_589_nm_by_polarisation": {"along a": 3.41, "along b": 3.96, "along c": 3.39}, "birefringence_at_long_wavelengths": 0.094, "birefringence_at_589_nm": 0.573, "abbe_number": null, "onset_of_direct_absorption_at_1_per_μm_eV": 1.13, "onset_above_band_gap_eV": 0.03, "onset_of_direct_absorption_at_10_per_μm_eV": 2.0, "direct_absorption_at_589_nm_per_μm": 13, "efficiency_of_an_ideal_solar_cell_0.5_μm_thick_by_direct_absorption_percent": 31.4}, "structure": {"cell": {"a": 7.437, "b": 18.436, "c": 7.442}, "sites": [["Ba", "4c", 0, 0.0743, 0.25], ["Ba", "4c", 0, 0.4157, 0.25], ["Ba", "8d", 0.25, 0.25, 0], ["Bi", "4c", 0, 0.6108, 0.25], ["Sb", "4c", 0, 0.8864, 0.25], ["O", "4c", 0, 0.2603, 0.25]], "relaxed_in": "r²SCAN+rVV10", "starting_structure": "a calculated one from the Alexandria database"}, "ground_state": {"method": "r²SCAN+rVV10", "program": "dft", "energy_above_hull_meV_per_atom": 7, "magnetic_order": "none"}, "notes_on_the_results": {"notes": ["Every transition is moved up by 0.23 eV, which makes the least direct gap 1.10 eV, as in HSE06. That is also its band gap.", "The transition across r²SCAN+rVV10's least direct gap, at the zone-boundary point k = (0, 1, 0), is allowed: its Kane energy 2|p|²/m is 2.96 eV, as a mean over polarisations (4.4 along a, 0.00 along b and 4.4 along c). That is summed over the 2 transitions within about 0.03 eV of the lowest.", "Some polarisation reaches 1 per μm at 1.11 eV, and at 1.66 eV all of them do, a spread of 0.55 eV. By axis, it is first reached at 1.11 eV along a, 1.66 eV along b and 1.12 eV along c.", "Up to 8 eV, the mean ε₂, smoothed by 0.1 eV, has peaks of 9.8 at 2.6 eV, 8.4 at 3.6 eV and 8.7 at 4.5 eV.", "Light of 589 nm lies above the direct gap, so the index there is the real part of a complex one, which we haven't tested and which can change fast with the wavelength. The mean index rises by 0.0010 from 656 to 486 nm, for an Abbe number of 2562.0, which doesn't count, since the crystal absorbs at or near those wavelengths.", "Sunlight (AM1.5G) offers 44.3 mA/cm² above the band gap of 1.10 eV, of which a film 500 nm thick on a mirror, with no reflection at its front, absorbs 42.5. With only the radiative loss of a perfect absorber with that gap, a film's efficiency would be 31.4%.", "Spin–orbit coupling, which is left out, narrows the least direct gap by 0.44 eV, and may move the onsets by as much. A solar cell's efficiency could be far from this one.", "Spin–orbit coupling may invert these bands, which would make this spectrum's edge false.", "The remaining notes are on the crystal's structure and ground state.", "The crystal lies 7 meV per atom above another structure of this formula, one from OQMD in space group I4mm."]}, "run_times": {"this_property": ["HSE06 single point with band energies (14 atoms, 36 k-points, bands at 1 k-point): 21 s on 32 vCPUs (AMD EPYC).", "r²SCAN+rVV10 single point with independent-particle optics (14 atoms, 72 k-points, 203 bands, k·p interpolation between the k-points): 2.6 min on 4 vCPUs (AMD EPYC).", "r²SCAN+rVV10 single point with independent-particle optics (14 atoms, 72 k-points, 1 k-point for the optics, 64 empty bands): 73 s on 4 vCPUs (AMD EPYC).", "Together these used 27 vCPU-minutes."]}}